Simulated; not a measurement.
{"title": "H₂O breaking the last Si–N back bond of (*N)Si(OH)₃, with a neighbouring group of the surface as the proton's relay, on β-Si₃N₄(0001) with 6.0 NH₂ and 6.0 NH per nm² (after 2 H₂O)", "sort": "cleavage of the last back bond", "process": "chemical etching, by neutral molecules or atoms in a vacuum, with no ions, light or solvent", "equation": "(*N)Si(OH)₃ + H₂O(g) → *NH + Si(OH)₄(g)", "notation": "A star marks an atom that is bound to the rest of the solid, a dot a dangling bond, and (g) one molecule or atom in the gas.", "surface": "β-Si₃N₄(0001) with 6.0 NH₂ and 6.0 NH per nm². On the reacting Si atom, OH took the place of NH₂. The surface had already been through (*N)₂(*NH)Si(OH) + H₂O(g) → (*N)₂Si(OH)₂···*NH₂. Then came (*N)₂Si(OH)₂ + H₂O(g) → (*N)Si(OH)₃ + *NH. Each earlier step gave the lowest such product that a search found, whatever its barrier.", "molecules": ["H₂O, water"], "series": [{"series": "A molecule breaks one of a surface atom's bonds (the etchant: H₂O; the surface: β-Si₃N₄(0001) with 6.0 NH₂ and 6.0 NH per nm²; the site: 1; the bond: to *N (a back bond); the atom's end groups: (OH)₃; the atom's bonds to the solid: 1; the earlier steps: 2 × H₂O)", "what_changes": "the proton's relay", "here": "a group of the surface"}, {"series": "A molecule breaks one of a surface atom's bonds (the etchant: H₂O; the proton's relay: a group of the surface; the atom's end groups: (OH)₃; the atom's bonds to the solid: 1; the earlier steps: 2 × H₂O; the kind of bond: one to the solid)", "what_changes": "the surface and its site", "here": "β-Si₃N₄(0001) with 6.0 NH₂ and 6.0 NH per nm²; site 1; (*N)Si(OH)₃; bond to *N (a back bond)"}, {"series": "A molecule breaks one of a surface atom's bonds (the etchant: H₂O; the proton's relay: a group of the surface; the surface: β-Si₃N₄(0001) with 6.0 NH₂ and 6.0 NH per nm²; the site: 1; the atom's end groups at first: (OH); the kind of bond: one to the solid; the earlier steps' gas: H₂O)", "what_changes": "the number of earlier steps on that atom, and where an atom has unlike bonds the one that breaks", "here": "2, (*N)Si(OH)₃, bond to *N (a back bond)"}], "method": {"slab": "The slab was cut from the bulk crystal, with five atomic planes. Its lowest layers are held at the bulk's places, and their cut bonds are capped with H. Its top was annealed with the learned potential PET-MAD-S 1.6, and r²SCAN+rVV10 then chose among several forms. For this record DFT relaxed all but the 60 held atoms of the slab's 164 (Si₄₅N₆₈H₄₈O₃), in a periodic cell of 13.16 by 13.16 Å at 120° (1.50 nm²) that is 25 Å high. The cell's sides and the held atoms' places were set beforehand, with our DFT code, another plane-wave PAW code.", "dft": "Plane-wave PAW DFT in VASP 6.6.1, with a cutoff of 500 eV, the Γ point alone, Gaussian smearing of 0.01 eV and a dipole correction. Each gas is one molecule in a box, at the same cutoff. The PAW datasets are VASP's H_GW, N_GW_new, O_GW_new and Si, whose projectors are applied in real space on slabs. Structures were converged on r²SCAN+rVV10's own forces, to 0.03 eV/Å unless a doubt says otherwise, by our optimiser, in which a learned potential only chooses the next point. Each energy is then a single point from a fresh start, with its total moment held at a whole number. Where a closed shell on a slab had orbitals that polarise easily, or a narrow gap, a start with opposed moments was tried too, and a triplet if that won, if the gap was narrow or, in r²SCAN+rVV10, if one atom had filled and empty levels close together. A molecule with a small gap was tried at other total moments. Other methods began from r²SCAN+rVV10's moments, and on a slab kept an open shell's total. The lowest state is given, and that search can miss a lower one. The values in HSE06-D3(BJ), rev-vdW-DF2 and RPBE are such single points on r²SCAN+rVV10's structures, and not those methods' own minima or saddles. RPBE has no dispersion term, so can put a state that dispersion binds, as it does a large adsorbed molecule, far too high. Short launches in RPBE start each run, seed its spins, and print the charges of r²SCAN+rVV10's orbitals, which they then hold still. Their energies and forces, of which VASP can warn, aren't used. HSE06's exact exchange is on VASP's coarser grid (PRECFOCK = Fast), which by an estimate puts about 1% of such cases off by 0.02 to 0.05 eV, or over 10% of a small value.", "search": "Paths were searched with the potential PET-MAD (PET-MAD-S 1.6, learned from r²SCAN without spin), with D3(BJ) added. From 3 choices of reacting atoms it relaxed 175 poses with the bonds half made, tried to climb from 32 of them to saddles, and drove the bonds from 16 other starts, and found 13 paths, repeats included. 5 of the lowest paths were then tried in DFT. The record gives one that runs downhill from the gas if there is one, and otherwise the lowest, preferring those without side reactions. Each saddle has a negative curvature in DFT, and was followed down on both sides. A lower path, or another reaction altogether, may exist. Any barrier between the gas and the path's start wasn't searched for in DFT. Beside those counts, a second search from 35 new starts, with another learned potential, offered DFT two further paths. The lowest product was also sought by a second search, from new starts. Paths were only sought at the bonds that have a relay nearby, but products at any of the site's like bonds.", "clusters": "A value “on a cluster” is the slab's in HSE06-D3(BJ), plus the named method's less HSE06-D3(BJ)'s on H14N4O4Si3, which is cut from each structure around the reacting atoms, with H on its 6 cut bonds. A gas is its own cluster. Those runs are PySCF's, all-electron and scalar-relativistic (X2C), with density fitting and no counterpoise correction. The functionals are in x2c-TZVPPall with added diffuse functions, and the VV10 and rVV10 terms are evaluated on densities that were converged without them. CCSD(T) is on restricted Hartree–Fock orbitals in x2c-TZVPPall, with a frozen core, and without the empty natural orbitals that MP2 and HSE06 hardly fill. MP2 adds those orbitals and the step to x2c-QZVPPall with diffuse functions, without extrapolating. Whatever the cluster leaves out, such as most of a molecule's binding by dispersion, stays the hybrid's. As a test of the cut, the change from r²SCAN+rVV10 to HSE06-D3(BJ) in the barrier differs by 0.02 eV between cluster and slab, or 1% of that value. In six steps of deposition, ωB97M-V's values on a cluster lay a mean 0.07 eV (6%) from its values on the whole slab in our DFT code, mostly binding more, and 0.19 eV (25%) for one adsorption.", "zero_point_terms": "They are harmonic, from the vibrations of 16 atoms at and around the reacting bonds, with all the others held. DFT's are from central differences of 0.03 Å, which soften the turning of an X–H, so that a free H₂'s or HF's reads up to about 200i cm⁻¹. "}, "known_errors": ["Where 17 saddles from the same search were set against experiments, mostly for small molecules on silicon and metals, r²SCAN+rVV10's energy from the gas was off by 0.38 eV on average (70% of their mean size), and too low in 16. Against seven measured activation energies of eliminations from silanes, halodisilanes and germanes in the gas, r²SCAN+rVV10 with zero-point terms was off by 0.18 eV on average (8%), and missed our mark on the changes between like reactions (0.28 eV off, or about 100% of their mean size). On those molecules ωB97M-V (7%) and CCSD(T) (5%) met our marks. The highest step of one atom's removal didn't predict the measured activation energies of eight whole etches of Si and SiO₂, and missed our mark. Three of those, all by halogens or their atoms, had a stage for which no path to a stable product was found, and the other five were off by 0.8 eV on average (about 80%). These checks, and any counts of repeated searches, are from calculations in our DFT code, another code. The quickest 26 of 28 steps that were searched afresh in both codes had the same sort of outcome, though in one a search found only a part of the path. Their r²SCAN+rVV10 barriers and other energies differed by a mean 0.018 eV (under 2%), and by at most 0.05 eV but for two reaction energies (0.13 and 0.28 eV), whose searches probably found different products. The other 2 weren't compared.", "In a random 44 steps with a whole barrier, a harder search from another seed moved that by a mean 0.04 eV (3%), and lowered no highest saddle by over 0.05 eV, but in two it found only a barrier 0.3 or 0.5 eV (5 or 48%) higher. Of eight with a partial or stray path, it lowered one by 1.05 eV (75% of those barriers' mean). Of 11 with no barrier, it gave a saddle in one. ", "Energies are electronic ones, extrapolated to no smearing, with no zero-point, thermal or entropy terms and no spin–orbit coupling. They hold for this slab and coverage, and the slab's size wasn't varied for this case.", "A surface that earlier steps prepared may not be in its lowest form. "], "doubts": ["The crystal's own narrow channels run straight through the slab, to its held back.", "Some of these results are doubtful; see the notes after them."], "reacting_bonds": {"mechanism_searched": "The reacting Si atom gains OH, and the N atom from which it parts gains H. The proton goes by way of a neighbouring group of the surface, which takes it and gives up one of its own.", "site_and_mechanism": "by a relay", "bonds_to_form": ["Si85–O165", "N139–H166", "N94–H143"], "bonds_to_break": ["O165–H166", "N139–H143", "Si85–N94"]}, "outcome": "Three saddles were found on the path.", "values": [{"quantity": "barrier", "definition": "The energy of saddle 3 less that of the adsorbed complex. It's the path's largest rise from a minimum to a later saddle. The path itself starts 0.29 eV above the latter, and no barrier between those two was calculated.", "eV": {"r²SCAN+rVV10": 1.85, "CCSD(T) on a cluster": 1.94, "HSE06-D3(BJ)": 1.86, "rev-vdW-DF2": 1.78, "RPBE": 1.4, "ωB97M-V on a cluster": 1.93}, "agreement": "The slab's 3 methods with dispersion span 0.08 eV, or 4% of r²SCAN+rVV10's value.", "zero_point_term_to_add_eV": {"r²SCAN+rVV10": -0.18}}, {"quantity": "saddle's energy from the gas", "definition": "The energy of saddle 3 less that of the reactants apart. It's negative where the saddle lies below the gas's level.", "eV": {"r²SCAN+rVV10": 1.19, "CCSD(T) on a cluster": 1.4, "HSE06-D3(BJ)": 1.27, "rev-vdW-DF2": 1.17, "RPBE": 1.13, "ωB97M-V on a cluster": 1.38}, "agreement": "The slab's 3 methods with dispersion agree on the sign, and span 0.10 eV, or 8% of r²SCAN+rVV10's value. RPBE, without dispersion, has the same sign as r²SCAN+rVV10.", "zero_point_term_to_add_eV": {"r²SCAN+rVV10": -0.07}}, {"quantity": "reverse barrier", "definition": "The energy of saddle 3 less that of the path's end. It's the largest such rise on the way back from the path's end.", "eV": {"r²SCAN+rVV10": 2.4, "CCSD(T) on a cluster": 2.56, "HSE06-D3(BJ)": 2.41, "rev-vdW-DF2": 2.27, "RPBE": 2.19, "ωB97M-V on a cluster": 2.54}, "agreement": "The slab's 3 methods with dispersion span 0.14 eV, or 6% of r²SCAN+rVV10's value.", "zero_point_term_to_add_eV": {"r²SCAN+rVV10": -0.15}}, {"quantity": "adsorption energy", "definition": "The energy of the adsorbed complex less that of the reactants apart. It's negative where the gas binds, before it reacts. Only places near the reacting sites were searched.", "eV": {"r²SCAN+rVV10": -0.66, "CCSD(T) on a cluster": -0.54, "HSE06-D3(BJ)": -0.59, "rev-vdW-DF2": -0.61, "RPBE": -0.27, "ωB97M-V on a cluster": -0.55}, "agreement": "The slab's 3 methods with dispersion agree on the sign, and span 0.07 eV, or 11% of r²SCAN+rVV10's value. RPBE, without dispersion, has the same sign as r²SCAN+rVV10.", "zero_point_term_to_add_eV": {"r²SCAN+rVV10": 0.11}}, {"quantity": "reaction energy", "definition": "The energy of the products apart less that of the reactants apart. It's negative where the step releases energy. The surface after was relaxed from this path's end, and may not be in its lowest form.", "eV": {"r²SCAN+rVV10": -0.07, "CCSD(T) on a cluster": -0.03, "HSE06-D3(BJ)": 0.01, "rev-vdW-DF2": -0.04, "RPBE": -0.89, "ωB97M-V on a cluster": -0.03}, "agreement": "The slab's 3 methods with dispersion lie on both sides of zero, and span 0.08 eV. RPBE, without dispersion, has the same sign as r²SCAN+rVV10.", "zero_point_term_to_add_eV": {"r²SCAN+rVV10": 0.02}}, {"quantity": "reaction energy before anything leaves", "definition": "The energy of the path's end less that of the reactants apart.", "eV": {"r²SCAN+rVV10": -1.21, "CCSD(T) on a cluster": -1.16, "HSE06-D3(BJ)": -1.14, "rev-vdW-DF2": -1.1, "RPBE": -1.06, "ωB97M-V on a cluster": -1.16}, "agreement": "The slab's 3 methods with dispersion agree on the sign, and span 0.11 eV, or 9% of r²SCAN+rVV10's value. RPBE, without dispersion, has the same sign as r²SCAN+rVV10.", "zero_point_term_to_add_eV": {"r²SCAN+rVV10": 0.08}}, {"quantity": "desorption energy of what leaves", "definition": "The energy of the products apart less that of the path's end. It includes the surface's relaxation afterwards, and no barrier to it was searched for.", "eV": {"r²SCAN+rVV10": 1.14, "CCSD(T) on a cluster": 1.13, "HSE06-D3(BJ)": 1.15, "rev-vdW-DF2": 1.06, "RPBE": 0.17, "ωB97M-V on a cluster": 1.14}, "agreement": "The slab's 3 methods with dispersion agree on the sign, and span 0.09 eV, or 8% of r²SCAN+rVV10's value. RPBE, without dispersion, has the same sign as r²SCAN+rVV10.", "zero_point_term_to_add_eV": {"r²SCAN+rVV10": -0.06}}], "rate_constants": {"about": "log₁₀ of rates in s⁻¹ over one saddle at one site, by harmonic transition-state theory. Each takes its method's energies, and r²SCAN+rVV10's quantum vibrations of the atoms that the zero-point terms cover, with those under 50 cm⁻¹ raised to that. The spread is that of the methods with dispersion. It isn't the whole error, since tunnelling, other paths, anharmonic motion and the other atoms' entropy are left out. None is given where a barrier is too low for the theory, or from a molecule that the method binds by under 3kT. They haven't been checked against measurements, and aren't rates of growth or etching.", "tables": [{"of": "From the gas over saddle 3. It's for a free site and an ideal gas at 1 Torr, and holds while adsorbed molecules mostly desorb again. None is given where they would mostly fill the site.", "rates": [{"celsius": 25, "log10_per_second": {"r²SCAN+rVV10": -14.6, "CCSD(T) on a cluster": -18.2, "HSE06-D3(BJ)": -16.0, "rev-vdW-DF2": -14.3, "RPBE": -13.6, "ωB97M-V on a cluster": -17.8}, "spread_in_decades": 3.9}, {"celsius": 250, "log10_per_second": {"r²SCAN+rVV10": -6.2, "CCSD(T) on a cluster": -8.3, "HSE06-D3(BJ)": -7.0, "rev-vdW-DF2": -6.1, "RPBE": -5.6, "ωB97M-V on a cluster": -8.0}, "spread_in_decades": 2.2}, {"celsius": 600, "log10_per_second": {"r²SCAN+rVV10": -1.6, "CCSD(T) on a cluster": -2.8, "HSE06-D3(BJ)": -2.1, "rev-vdW-DF2": -1.5, "RPBE": -1.2, "ωB97M-V on a cluster": -2.7}, "spread_in_decades": 1.3}]}, {"of": "From the adsorbed complex over saddle 3. The molecule can desorb instead, so this doesn't rank gases by how readily they react.", "rates": [{"celsius": 25, "log10_per_second": {"r²SCAN+rVV10": -14.0, "CCSD(T) on a cluster": -15.5, "HSE06-D3(BJ)": -14.1, "rev-vdW-DF2": -12.8, "RPBE": -6.3, "ωB97M-V on a cluster": -15.3}, "spread_in_decades": 2.7}, {"celsius": 250, "log10_per_second": {"r²SCAN+rVV10": -1.3, "CCSD(T) on a cluster": -2.2, "HSE06-D3(BJ)": -1.4, "rev-vdW-DF2": -0.6, "RPBE": 3.1, "ωB97M-V on a cluster": -2.0}, "spread_in_decades": 1.6}, {"celsius": 600, "log10_per_second": {"r²SCAN+rVV10": 5.6, "CCSD(T) on a cluster": 5.0, "HSE06-D3(BJ)": 5.5, "rev-vdW-DF2": 6.0, "RPBE": null, "ωB97M-V on a cluster": 5.1}, "spread_in_decades": 1.0}]}, {"of": "Backwards from the path's end over saddle 3. The molecule can desorb instead, so this doesn't rank gases by how readily they react.", "rates": [{"celsius": 25, "log10_per_second": {"r²SCAN+rVV10": -24.6, "CCSD(T) on a cluster": -27.5, "HSE06-D3(BJ)": -24.9, "rev-vdW-DF2": -22.5, "RPBE": -21.2, "ωB97M-V on a cluster": -27.1}, "spread_in_decades": 5.0}, {"celsius": 250, "log10_per_second": {"r²SCAN+rVV10": -8.0, "CCSD(T) on a cluster": -9.6, "HSE06-D3(BJ)": -8.1, "rev-vdW-DF2": -6.7, "RPBE": null, "ωB97M-V on a cluster": -9.3}, "spread_in_decades": 2.9}, {"celsius": 600, "log10_per_second": {"r²SCAN+rVV10": 1.0, "CCSD(T) on a cluster": 0.0, "HSE06-D3(BJ)": 0.9, "rev-vdW-DF2": 1.7, "RPBE": null, "ωB97M-V on a cluster": 0.1}, "spread_in_decades": 1.7}]}]}, "notes": ["Where two minima follow each other on the path, the saddle between them wasn't located. They can differ in conformation or in bonding.", "A separate search over sites and conformers found no product of this equation alone that lies more than 0.05 eV below this path's."], "states": {"about": "All of these are r²SCAN+rVV10's, unless a key names another method. An atom's number is its place in the cell, and a bonded neighbour is any atom within about 1.3 times the sum of the covalent radii, which at a saddle can be a mere contact. Energies count from the surface before the step, with any arriving gas far away. An imaginary wavenumber is from DFT's curvature along a direction that the optimiser's model gave, so its size is roughly a lower limit. Stiff vibrations are the harmonic ones above 1300 cm⁻¹, of the atoms around the reacting bonds alone. A slab's gap and edges are those of the whole thin slab at its k-points, surface states and underside included, so they aren't the material's own. Where a molecule has no bound empty level, its LUMO is a state of its box. The dipole is the whole cell's, and is positive where its positive end is on top. Bader's charges are from VASP's smooth valence density, in basins that critic2 found, and in tests lay up to 0.23 e from those of our DFT code (about 6% of Si's, and 10% of H's). ", "in_order": [{"state": "the surface before the step", "is": "a minimum", "lengths_Å": {"N94–H143": 2.73, "N139–H143": 1.01, "Si85–N94": 1.74}, "stiff_vibrations_per_cm": [1549, 3145, 3469, 3488, 3596, 3832], "bonded_neighbours_Å": {"Si85": "O159 1.63, O162 1.63, O157 1.66, N94 1.74", "N94": "Si85 1.74, Si91 1.75, Si88 1.77", "N139": "H145 1.01, H143 1.01, Si88 1.72", "H143": "N139 1.01"}, "bader_charges_e": {"Si85": 3.18, "N94": -2.3, "N139": -1.72, "H143": 0.49}, "gap_eV": {"r²SCAN+rVV10": 3.97, "HSE06-D3(BJ)": 4.47}, "band_edges_from_the_vacuum_eV": {"r²SCAN+rVV10": {"highest_filled": -4.63, "lowest_empty": -0.66}, "HSE06-D3(BJ)": {"highest_filled": -5.23, "lowest_empty": -0.76}}, "dipole_e_Å": 0.44}, {"state": "the arriving gas", "is": "a molecule of H₂O", "lengths_Å": {"O165–H166": 0.96}, "stiff_vibrations_per_cm": [1629, 3778, 3882], "bonded_neighbours_Å": {"O165": "H166 0.96, H167 0.96", "H166": "O165 0.96"}, "bader_charges_e": {"O165": -1.25, "H166": 0.62}, "homo_lumo_gap_eV": {"r²SCAN+rVV10": 7.19, "HSE06-D3(BJ)": 7.95}}, {"state": "the adsorbed complex", "is": "a minimum off the path, the lowest that was found with the gas whole, which may lie at another site", "energy_eV": -0.66, "lengths_Å": {"O165–H166": 0.96, "H167–O157": 1.79, "O165–H154": 2.12}, "bonded_neighbours_Å": {"H154": "N148 1.02", "O157": "H158 0.99, Si85 1.65", "O165": "H166 0.96, H167 0.99", "H166": "O165 0.96", "H167": "O165 0.99"}, "bader_charges_e": {"H154": 0.46, "O157": -1.5, "O165": -1.32, "H166": 0.63, "H167": 0.67, "sum over the atoms from the gas": -0.02}, "gap_eV": {"r²SCAN+rVV10": 4.02, "HSE06-D3(BJ)": 4.54}, "dipole_e_Å": 0.24}, {"state": "the path's start", "is": "a minimum", "energy_eV": -0.38, "lengths_Å": {"Si85–O165": 3.51, "N139–H166": 1.9, "N94–H143": 2.77, "O165–H166": 0.99, "N139–H143": 1.01, "Si85–N94": 1.76}}, {"state": "saddle 1", "is": "a saddle", "energy_eV": 0.55, "lengths_Å": {"Si85–O165": 2.18, "N139–H166": 1.59, "N94–H143": 2.82, "O165–H166": 1.03, "N139–H143": 1.02, "Si85–N94": 1.78}, "angles_deg": {"H166–O165–Si85": 99, "N94–Si85–O165": 106, "O165–H166–N139": 158, "H143–N139–H166": 99, "N139–H143–N94": 75, "Si85–N94–H143": 87}, "bonded_neighbours_Å": {"Si85": "O159 1.68, O162 1.69, O157 1.70, O165 2.18, N94 1.78", "N94": "Si88 1.75, Si91 1.76, Si85 1.78", "N139": "H143 1.02, H145 1.02, Si88 1.76", "H143": "N139 1.02", "O165": "H167 0.97, H166 1.03, Si85 2.18", "H166": "O165 1.03"}, "bader_charges_e": {"Si85": 3.17, "N94": -2.29, "N139": -1.66, "H143": 0.44, "O165": -1.35, "H166": 0.65}, "gap_eV": {"r²SCAN+rVV10": 3.85, "HSE06-D3(BJ)": 4.39}, "dipole_e_Å": 0.45}, {"state": "intermediate 1", "is": "a minimum", "energy_eV": 0.07, "lengths_Å": {"Si85–O165": 1.73, "N139–H166": 1.03, "N94–H143": 2.76, "O165–H166": 1.85, "N139–H143": 1.02, "Si85–N94": 1.83}}, {"state": "saddle 2", "is": "a saddle", "energy_eV": 0.62, "lengths_Å": {"Si85–O165": 1.69, "N139–H166": 1.02, "N94–H143": 2.71, "O165–H166": 3.89, "N139–H143": 1.04, "Si85–N94": 2.3}, "angles_deg": {"H166–O165–Si85": 67, "N94–Si85–O165": 153, "O165–H166–N139": 97, "H143–N139–H166": 107, "N139–H143–N94": 86, "Si85–N94–H143": 72}, "bonded_neighbours_Å": {"Si85": "O159 1.64, O162 1.69, O165 1.69, O157 1.72, N94 2.30", "N94": "Si88 1.68, Si91 1.71, Si85 2.30", "N139": "H166 1.02, H143 1.04, H145 1.06, Si88 1.86", "H143": "N139 1.04", "O165": "H167 0.96, Si85 1.69", "H166": "N139 1.02"}, "bader_charges_e": {"Si85": 3.17, "N94": -2.21, "N139": -1.57, "H143": 0.54, "O165": -1.45, "H166": 0.47}, "gap_eV": {"r²SCAN+rVV10": 3.92, "HSE06-D3(BJ)": 4.46}, "dipole_e_Å": 0.2}, {"state": "intermediate 2", "is": "a minimum", "energy_eV": 0.1, "lengths_Å": {"Si85–O165": 1.65, "N139–H166": 1.03, "N94–H143": 2.96, "O165–H166": 4.39, "N139–H143": 1.02, "Si85–N94": 3.27}}, {"state": "intermediate 3", "is": "a minimum", "energy_eV": 0.37, "lengths_Å": {"Si85–O165": 1.65, "N139–H166": 1.02, "N94–H143": 2.93, "O165–H166": 4.73, "N139–H143": 1.02, "Si85–N94": 3.5}}, {"state": "saddle 3", "is": "a saddle", "energy_eV": 1.19, "lengths_Å": {"Si85–O165": 1.64, "N139–H166": 1.02, "N94–H143": 1.47, "O165–H166": 5.22, "N139–H143": 1.25, "Si85–N94": 3.56}, "angles_deg": {"H166–O165–Si85": 28, "N94–Si85–O165": 169, "O165–H166–N139": 113, "H143–N139–H166": 114, "N139–H143–N94": 129, "Si85–N94–H143": 76}, "imaginary_wavenumber_per_cm": 1393, "bonded_neighbours_Å": {"Si85": "O162 1.61, O159 1.64, O157 1.64, O165 1.64", "N94": "Si88 1.67, Si91 1.68", "N139": "H145 1.01, H166 1.02, H143 1.25, Si88 1.84", "H143": "N139 1.25, Si88 1.86", "O165": "H167 0.96, Si85 1.64", "H166": "N139 1.02"}, "bader_charges_e": {"Si85": 3.22, "N94": -2.13, "N139": -1.54, "H143": 0.48, "O165": -1.47, "H166": 0.45}, "gap_eV": {"r²SCAN+rVV10": 3.55, "HSE06-D3(BJ)": 4.01}, "dipole_e_Å": 0.66, "other_bonds_since_the_reactants": "Si88–H143 formed"}, {"state": "the path's end", "is": "a minimum", "energy_eV": -1.21, "lengths_Å": {"Si85–O165": 1.62, "N139–H166": 1.01, "N94–H143": 1.01, "O165–H166": 5.45, "N139–H143": 3.21, "Si85–N94": 4.24}, "stiff_vibrations_per_cm": [1538, 3014, 3324, 3498, 3513, 3598, 3844, 3859], "bonded_neighbours_Å": {"Si85": "O165 1.62, O162 1.62, O159 1.63, O157 1.64", "N94": "H143 1.01, Si91 1.71, Si88 1.72", "N139": "H145 1.01, H166 1.01, Si88 1.73", "H143": "N94 1.01", "O165": "H167 0.98, Si85 1.62", "H166": "N139 1.01"}, "bader_charges_e": {"Si85": 3.22, "N94": -2.02, "N139": -1.67, "H143": 0.48, "O165": -1.53, "H166": 0.44}, "gap_eV": {"r²SCAN+rVV10": 3.75, "HSE06-D3(BJ)": 4.2}, "dipole_e_Å": 0.55}, {"state": "the surface after the step", "is": "a minimum", "lengths_Å": {"N139–H166": 1.01, "N94–H143": 1.01, "N139–H143": 3.33}, "stiff_vibrations_per_cm": [1519, 3525, 3594, 3633], "bonded_neighbours_Å": {"N94": "H143 1.01, Si91 1.71, Si88 1.72", "N139": "H145 1.01, H166 1.01, Si88 1.72", "H143": "N94 1.01", "H166": "N139 1.01"}, "bader_charges_e": {"N94": -1.99, "N139": -1.67, "H143": 0.44, "H166": 0.42}, "gap_eV": {"r²SCAN+rVV10": 3.73, "HSE06-D3(BJ)": 4.17}, "band_edges_from_the_vacuum_eV": {"r²SCAN+rVV10": {"highest_filled": -4.28, "lowest_empty": -0.55}, "HSE06-D3(BJ)": {"highest_filled": -4.89, "lowest_empty": -0.72}}, "dipole_e_Å": 0.73}, {"state": "the leaving gas", "is": "a molecule of SiH₄O₄", "lengths_Å": {"Si85–O165": 1.63}, "stiff_vibrations_per_cm": [3851, 3856, 3859, 3863], "bonded_neighbours_Å": {"Si85": "O159 1.63, O165 1.63, O157 1.63, O162 1.63", "O165": "H167 0.96, Si85 1.63"}, "bader_charges_e": {"Si85": 3.23, "O165": -1.44}, "homo_lumo_gap_eV": {"r²SCAN+rVV10": 7.22, "HSE06-D3(BJ)": 7.94}}]}, "structures": {"about": "Positions in Å of the reacting groups and the atoms that hold them, with the vacuum along +z. The minima and saddles are r²SCAN+rVV10's. The slab is periodic in its plane, so two bonded atoms may be printed a cell apart."}, "notes_on_the_results": {"doubts": ["Another proposed path, which might be lower, came to nothing in DFT. It reacted in another way first."]}, "run_times": ["relaxations with the learned potential PET-MAD and D3(BJ), 2 runs (158 to 164 atoms): 111 to 761 s each on 8 vCPUs (AMD EPYC).", "search for the lowest product with the learned potential PET-MAD and D3(BJ), 5 runs (161 to 167 atoms): 337 to 998 s each on 16 vCPUs (AMD EPYC, Intel Xeon).", "search for the step's paths with the learned potential PET-MAD and D3(BJ) (167 atoms): 12,207 s on 16 vCPUs (Intel Xeon).", "starts for a second search with the learned potential PET-MAD and D3(BJ) (167 atoms): 1,061 s on 8 vCPUs (AMD EPYC).", "searches for saddles and their ends with a learned potential, and not DFT (167 atoms): 183 s on one shared H100.", "single points on a second search's paths with the learned potential PET-MAD and D3(BJ) (167 atoms): 544 s on 4 vCPUs (AMD EPYC).", "first guesses at the step's saddles with the learned potential PET-MAD and D3(BJ) (167 atoms): 969 s on 16 vCPUs (AMD EPYC).", "relaxations with a learned potential, and not DFT (158 atoms): 24 s on one shared H100.", "checks of the proposed structures with the learned potential PET-MAD and D3(BJ) (167 atoms): 139 s on 8 vCPUs (AMD EPYC).", "single points of a molecule or a capped cluster in HSE06-D3(BJ), ωB97M-V, r²SCAN+rVV10, in a triple-zeta basis, in PySCF, 4 runs (3 to 22 atoms): 12 to 172 s each on 8 vCPUs (AMD EPYC).", "CCSD(T) of a molecule or a capped cluster in a triple-zeta basis, with MP2 in a quadruple-zeta one, in PySCF, 6 runs (22 to 25 atoms): 1,507 to 2,709 s each on 16 vCPUs (AMD EPYC, Intel Xeon).", "CCSD(T) of a molecule or a capped cluster in a triple-zeta basis, with MP2 in a quadruple-zeta one, in PySCF, 3 runs (3 to 16 atoms): 6 to 151 s each on 8 vCPUs (AMD EPYC, Intel Xeon).", "single points of a molecule or a capped cluster in HSE06-D3(BJ), ωB97M-V, r²SCAN+rVV10, in a triple-zeta basis, in PySCF, 5 runs (25 atoms): 147 to 244 s each on 16 vCPUs (AMD EPYC, Intel Xeon)."]}